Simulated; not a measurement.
{"formula": "Sc2ZrPd4Ge4", "space_group": "Immm", "property": "plasma frequency and Fermi velocity", "method": {"name": "r²SCAN", "program": "The DFT code and BoltzTraP2 26.3.1", "known_error": "In our tests on 28 metals, its plasma frequencies missed the measured ones by 13% in the median and were mostly too high, most of all in the magnets Fe and FeSn, at 1.7 and 2.6 times the measured."}, "notes": ["BoltzTraP2 interpolated the bands from 1272 irreducible k-points. The sums over the Fermi surface are at 300 K, without spin–orbit coupling. The plasma frequency is Drude's, unscreened. All electrons are taken to have one mean free path λ, which isn't calculated. Correlations that make electrons heavier are left out."], "values": {"plasma_frequency_eV": 3.07, "rms_fermi_velocity_1e5_m_per_s": 3.15, "resistivity_times_mean_free_path_1e-16_ohm_m2": 18.5, "lowest_plasma_frequency_eV": 2.52, "highest_plasma_frequency_eV": 3.55, "resistivity_times_mean_free_path_along_best_axis_1e-16_ohm_m2": 16.4, "resistivity_times_mean_free_path_along_worst_axis_1e-16_ohm_m2": 24.8}, "structure": {"cell": {"a": 4.003, "b": 6.941, "c": 13.458}, "sites": [["Sc", "4i", 0, 0, 0.3766], ["Zr", "2b", 0, 0.5, 0.5], ["Pd", "8l", 0, 0.2032, 0.1753], ["Ge", "4g", 0, 0.3059, 0], ["Ge", "4j", 0.5, 0, 0.2169]], "relaxed_in": "r²SCAN", "starting_structure": "a calculated one from the Open Quantum Materials Database"}, "ground_state": {"method": "r²SCAN", "program": "dft", "energy_above_hull_meV_per_atom": 24, "magnetic_order": "none"}, "notes_on_the_results": {"notes": ["The plasma frequency is 3.55 eV along a, 3.05 along c and 2.52 along b, with a root mean square of 3.07. On their own k-mesh, these sums have 0.62 states per eV and atom at the Fermi level.", "The resistivity times λ is 16.4 × 10⁻¹⁶ Ω m² along a, 16.5 along c and 24.8 along b, with a harmonic mean of 18.5."]}, "run_times": {"this_property": ["r²SCAN single point with band energies, 7 runs (11 atoms, 240 k-points): from 9 s (bands at 77 k-points) to 37 s (bands at 1,272 k-points) on 16 vCPUs (AMD EPYC), summing to 2.4 min.", "BoltzTraP2, band interpolation and Boltzmann transport, 4 runs (11 atoms): from 3 s (5 bands, 77 irreducible k-points) to 9 s (6 bands, 1,272 irreducible k-points) on 4 vCPUs (AMD EPYC), summing to 20 s.", "Together these used 40 vCPU-minutes."]}}